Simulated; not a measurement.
{"formula": "MnGe3Br8", "space_group": "R-3m", "property": "one free layer's structure and bands, and the energy to peel it off the crystal", "method": {"name": "r²SCAN+U+rVV10 (U = 1.7 eV on Mn), with HSE06 for the gap that is marked so", "program": "dft", "known_error": "Layers with moments or a Hubbard U are all but untested against measurement, and in our tests of r²SCAN+rVV10 on others its exfoliation energies lay within the wide scatter of measurements for three crystals and 35% under the one measurement for a fourth, the gaps of 11 monolayers were on average a fifth narrower than tunnelling spectra give on a substrate (which itself narrows them), and the ionisation energies of three dichalcogenides were within 0.15 eV of the usual values on a substrate, so that with the narrow gaps their affinities came out 0.4 to 0.6 eV too large, while wide-gap BN's ionisation energy was 1.5 eV too small. Those tests were all without HSE06."}, "notes": ["The gap is called direct or indirect in the zone of the layer's magnetic cell.", "X lies along the layer's a, and Y along its b.", "The layer's gap and levels depend on the Hubbard U, and on the program: in our tests on three such layers, two programs' gaps differed by 0.03 to 0.5 eV.", "The layer's values leave out spin–orbit coupling.", "The free layer keeps the order of spins that it has within the crystal, and no other was tried.", "The shortest contact between the crystal's layers is Br–Br.", "The layer was relaxed with about 14 Å of vacuum between its images, keeping its symmetry, and wasn't tested for distortions or unstable vibrations. Its cell is converged to about 0.3% by its stress, with any steps made between relaxations in fixed cells.", "The space group and the ground state are the bulk crystal's, as are the sizes of the errors in the later notes, though their warnings about the method hold for the layer too.", "The remaining notes are on the crystal's structure and ground state.", "In our tests on five chlorides and bromides, the gap in r²SCAN with a U was up to 1.5 eV too narrow.", "r²SCAN+U+rVV10 can choose the wrong magnetic order, or give one to a crystal that really has none."], "caution": "Some of these results are doubtful; see the notes after them.", "values": {"exfoliation_energy_meV_per_Å2": 12.3, "exfoliation_energy_meV_per_atom": 56, "layer_band_gap_eV": 2.85, "layer_gap_is_direct": false, "layer_least_direct_gap_eV": 2.96, "layer_valence_top_at": "X", "layer_conduction_bottom_at": "Γ", "layer_band_gap_hse06_eV": 3.35, "layer_ionisation_energy_eV": 6.62, "layer_electron_affinity_eV": 3.77, "layer_magnetic_order": "antiferromagnetic", "layer_thickness_between_outermost_nuclei_Å": 3.25, "layer_strain_when_freed_percent": 0.0, "layer_spacing_in_the_crystal_Å": 6.31, "shortest_contact_between_layers_Å": 3.84}, "structure": {"free_layer": {"layer_group_in_its_standard_setting": "p-3m1", "cell": {"a": 7.941, "b": 13.753, "gamma": 90.0}, "columns": ["element", "x", "y", "height_Å", "moment_within_its_sphere_μB"], "atoms": [["Mn", 0.0, 0.0, 0.0, 4.57], ["Mn", 0.5, 0.5, 0.0, -4.57], ["Ge", 0.0, 0.5, 0.0, 0.0], ["Ge", 0.25, 0.25, 0.0, 0.0], ["Ge", 0.25, 0.75, 0.0, 0.0], ["Ge", 0.5, 0.0, 0.0, 0.0], ["Ge", 0.75, 0.25, 0.0, 0.0], ["Ge", 0.75, 0.75, 0.0, 0.0], ["Br", 0.0, 0.6667, -1.624, 0.0], ["Br", 0.5, 0.1667, -1.624, 0.0], ["Br", 0.0, 0.1608, -1.564, 0.02], ["Br", 0.2412, 0.9196, -1.564, 0.02], ["Br", 0.2587, 0.4196, -1.564, -0.02], ["Br", 0.5, 0.6608, -1.564, -0.02], ["Br", 0.7412, 0.4196, -1.564, -0.02], ["Br", 0.7588, 0.9196, -1.564, 0.02], ["Br", 0.0, 0.8392, 1.564, 0.02], ["Br", 0.2412, 0.0804, 1.564, 0.02], ["Br", 0.2587, 0.5804, 1.564, -0.02], ["Br", 0.5, 0.3392, 1.564, -0.02], ["Br", 0.7412, 0.5804, 1.564, -0.02], ["Br", 0.7588, 0.0804, 1.564, 0.02], ["Br", 0.0, 0.3333, 1.624, 0.0], ["Br", 0.5, 0.8333, 1.624, 0.0]], "relaxed_in": "r²SCAN+U+rVV10 (U = 1.7 eV on Mn)"}, "bulk_crystal": {"cell": {"a": 7.941, "c": 18.941}, "sites": [["Mn", "3a", 0, 0, 0], ["Ge", "9e", 0.5, 0, 0], ["Br", "6c", 0, 0, 0.248], ["Br", "18h", 0.161, 0.839, 0.0825]], "relaxed_in": "r²SCAN+U+rVV10 (U = 1.7 eV on Mn)", "starting_structure": "a calculated one from the Alexandria database"}}, "ground_state": {"method": "r²SCAN+U+rVV10", "program": "dft", "energy_above_hull_meV_per_atom": 14, "magnetic_order": "antiferromagnetic"}, "notes_on_the_results": {"notes": ["Where the edges lie is less sure than the gap, since other valleys may come close.", "In HSE06, by the DFT code, at the same positions and without spin–orbit coupling, the layer's gap is 3.35 eV. The crystal's gap in HSE06 is 3.22 eV.", "The cell given is the layer's magnetic one, with 2 times the area of its chemical cell.", "The remaining notes are on the crystal's structure and ground state.", "The crystal's relaxation began in space group C2/m with 12 atoms in the primitive cell, and ended within 0.03 Å of the higher symmetry of space group R-3m.", "The spins lie 7.8 Å or more apart and hardly couple, so they would be paramagnetic at all but the lowest temperatures."]}, "run_times": {"this_property": ["r²SCAN+U+rVV10 single point, 9 runs (24 atoms, spin-polarised): from 12 s (30 k-points) to 27 s (6 k-points, cell with vacuum) on 16 vCPUs, summing to 2.3 min.", "r²SCAN+U+rVV10 relaxation in a fixed cell, 3 runs (24 atoms, 6 k-points, spin-polarised, cell with vacuum, 4 steps): 15 to 19 s each on 16 vCPUs (AMD EPYC), summing to 53 s.", "r²SCAN+U+rVV10 single point with band energies, 2 runs (24 atoms, 6 k-points, spin-polarised, cell with vacuum): 84 s (bands at 43 k-points) and 1.9 min (bands at 36 k-points) on 16 vCPUs (AMD EPYC).", "HSE06 single point with band energies, 2 runs (24 atoms, spin-polarised): 44 s (4 k-points, bands at 3 k-points, cell with vacuum) and 54 s (12 k-points, bands at 4 k-points) on 32 vCPUs (AMD EPYC).", "PBEsol+U single point (24 atoms, 2 k-points, spin-polarised, cell with vacuum): 16 s on 4 vCPUs (AMD EPYC).", "HSE06 single point (24 atoms, 4 k-points, spin-polarised, cell with vacuum): 16 s on 32 vCPUs (AMD EPYC).", "Together these used 2.7 vCPU-hours."]}}